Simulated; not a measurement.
{"formula": "AgIn2Te3At", "space_group": "Cm", "property": "spin–orbit splittings at the band edges", "method": {"name": "r²SCAN with spin–orbit coupling", "program": "dft", "known_error": "In our tests on 11 semiconductors with no atom heavier than tellurium, r²SCAN's split-off energies were typically 5% under the measured ones (in Carrier and Wei, arXiv:cond-mat/0403409), while its gaps are usually too narrow, and its spin splittings have had only one test against measurement (Sakano et al., arXiv:1205.3005)."}, "notes": ["The bands, and so the gap, were made self-consistent with spin–orbit coupling, with no atom moved.", "Coordinates of k are in the reciprocal axes of the conventional cell.", "The remaining notes are on the crystal's structure and ground state.", "Nearly all the compounds of At from which the hull is built are copies of like elements' compounds, so a missing competing phase is likelier than usual.", "Spin–orbit coupling, left out unless a result names it, is strong in At. In our r²SCAN tests it raised four astatides' formation energies by 0.2 eV per At atom, lowered KAtF₄'s by as much, and narrowed the astatides' gaps by up to 0.9 eV.", "r²SCAN+rVV10 puts Cu's and Ag's filled d levels too high, so such a compound's gap is typically 0.6 to 1.1 eV too narrow, and can close.", "With spin–orbit coupling a gap in r²SCAN+rVV10 is usually too narrow, so it needn't be nearer the real one than the gap without."], "caution": "Some of these results are doubtful; see the notes after them.", "structure": {"cell": {"a": 14.756, "b": 4.445, "c": 7.917, "beta": 100.05}, "sites": [["Ag", "2a", 0, 0, 0], ["In", "2a", 0.2569, 0, 0.7133], ["In", "2a", 0.5013, 0, 0.4762], ["Te", "2a", 0.4479, 0, 0.7986], ["Te", "2a", 0.6956, 0, 0.4993], ["Te", "2a", 0.9251, 0, 0.2906], ["At", "2a", 0.203, 0, 0.0417]], "relaxed_in": "r²SCAN+rVV10", "starting_structure": "a guess, made by putting other elements into another crystal's structure, with its cell estimated from like compounds, by learned potentials and a fit to DFT's volumes"}, "values": {"r²SCAN_gap_without_the_coupling_eV": 0.7, "r²SCAN_gap_with_the_coupling_eV": 0.54, "valence_top_at": "near k = (0.06, 0, 0.01)", "conduction_bottom_at": "near k = (0, 0.01, 0)", "valence_spin_splitting_meV": 21, "valence_spin_splitting_coefficient_α_eV_Å": 0.6, "conduction_spin_splitting_meV": 8, "conduction_spin_splitting_coefficient_α_eV_Å": 0.56}, "ground_state": {"method": "r²SCAN+rVV10", "program": "dft", "energy_above_hull_meV_per_atom": 17, "magnetic_order": "none"}, "notes_on_the_results": {"notes": ["Without the coupling, the valence edge at Γ has three levels within 404 meV. With it, the second pair of levels there lies 184 meV lower than the first, and the third 662 meV lower. The closest fit to one threefold level has a split-off energy of 496 meV. That doesn't count as a value, since levels so far apart may be unrelated, and fit by chance.", "Without the coupling, the conduction edge isn't a threefold level that lies clear of the other bands, so it gets no split-off energy.", "Spins at the valence edge: the band's two branches lie 21 meV apart. The edge lies 0.027 Å⁻¹ from Γ, where time reversal makes them meet, and 5.6 meV higher than the band there. Near Γ they part by 2αk, with a linear coefficient α of 0.60 eV Å along [0 1 0], 0.43 along [1 0 1], and next to nothing at right angles to both. The edge's offset is partly in a direction with less splitting, and parts the levels only as 0.019 Å⁻¹ would at the largest α. The spins circle round the point at right angles to k, in Rashba's pattern. Their component along any one axis makes up at most 83% of their squared length, with each direction of k weighted by its splitting squared. But the spin–orbit field that splits the branches keeps less to one axis than the spins do, since they follow it more fully along some axes than along others. The field's share, which is the largest α² over the sum of α² along α's three principal axes, is 67%, and counts as the overall share. Rashba's pattern makes up 87% of the spins' squared length, with the same weights.", "Spins at the conduction edge: the band's two branches lie 8.2 meV apart. The edge lies 0.007 Å⁻¹ from Γ, where time reversal makes them meet, and 2.3 meV lower than the band there. Near Γ they part by 2αk, with a linear coefficient α of 0.56 eV Å along [0 1 0], 0.15 along [3 0 −1], and next to nothing at right angles to both. The spins keep mostly to one axis, along [3 0 −1]. Their component along it makes up 94% of their squared length, with each direction of k weighted by its splitting squared. Rashba's pattern makes up 26% of the spins' squared length, with the same weights."]}, "run_times": {"this_property": ["r²SCAN single point, 2 runs (7 atoms): 15 s (36 k-points) and 43 s (160 k-points) on 4 vCPUs (Intel Xeon).", "r²SCAN single point with band energies (7 atoms, 96 k-points, bands at 141 k-points): 35 s on 16 vCPUs (Intel Xeon).", "r²SCAN single point with band energies (7 atoms, 96 k-points, bands at 5 k-points): 35 s on 4 vCPUs (Intel Xeon).", "r²SCAN+SOC single point with band energies (7 atoms, 72 k-points, with a search for the band edges over many further k-points): 3.8 min on 16 vCPUs (Intel Xeon).", "Together these used 77 vCPU-minutes."]}}